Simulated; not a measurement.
{"material": "amorphous Al₆₇Si₁₇La₁₆ oxide", "nominal_atomic_percent": {"Al": 25.92, "La": 6.19, "O": 61.32, "Si": 6.58}, "how_its_cells_were_made": "The learned potential PET-MAD-S 1.6 cooled 6 melts of about 100 atoms (starting temperature 3200 to 3800 K) at 71 to 83 K/ps, with its pressure corrected to DFT's, to 45% of their starting temperature, and then to 300 K in a few ps. VASP, in r²SCAN+rVV10 without spin, then relaxed each glass's atoms and volume at 0 K. Springs kept the hot anions from pairing. So fast a quench leaves more disorder than a real glass has, and the composition may really crystallise or unmix.", "cell": "Number 1 of 6. One cell's values scatter about the glass's.", "atoms_in_the_cell": {"Al": 26, "La": 6, "O": 62, "Si": 7}, "structure": {"method": "A learned potential's quench, last relaxed in r²SCAN+rVV10 by our DFT code.", "cubic_cell_side_angstrom": 10.829, "positions_angstrom": {"Al": [[7.94, 10.48, 5.36], [4.61, 7.2, 7.64], [5.83, 1.37, 4.58], [3.6, 7.86, 2.09], [2.08, 3.46, 0.01], [3.2, 6.12, 10.21], [9.62, 8.12, 4.66], [7.98, 0.5, 8.3], [3.2, 2.82, 5.01], [2.64, 4.55, 7.77], [0.61, 6.72, 8.42], [9.83, 9.08, 9.04], [0.82, 7.74, 0.51], [0.92, 6.13, 5.5], [10.17, 4.0, 3.93], [1.61, 9.67, 7.7], [7.59, 4.7, 0.33], [8.58, 2.65, 6.17], [1.1, 1.89, 6.61], [10.38, 3.5, 1.3], [1.3, 5.66, 2.52], [3.72, 9.1, 10.04], [6.8, 7.94, 1.07], [0.64, 9.77, 2.74], [9.17, 6.35, 2.16], [5.88, 4.13, 5.7]], "La": [[4.57, 0.03, 7.18], [6.26, 7.84, 4.36], [10.19, 3.5, 8.95], [8.35, 6.14, 6.94], [4.45, 4.32, 2.34], [0.91, 0.22, 10.79]], "O": [[8.07, 3.78, 7.54], [4.25, 1.48, 5.34], [5.55, 1.85, 0.35], [10.53, 8.76, 10.56], [1.95, 7.25, 4.76], [0.3, 8.45, 7.91], [7.92, 1.16, 1.44], [6.76, 3.71, 1.57], [1.45, 0.56, 7.64], [10.04, 5.75, 8.55], [4.4, 4.12, 4.74], [5.71, 1.81, 2.91], [2.39, 3.26, 6.58], [1.45, 1.62, 4.92], [0.81, 4.99, 4.13], [2.93, 6.24, 2.42], [0.06, 6.77, 1.79], [6.77, 10.02, 8.21], [0.02, 9.19, 4.19], [4.33, 8.71, 8.45], [8.47, 8.09, 8.67], [7.1, 1.91, 8.83], [1.78, 3.93, 9.15], [1.52, 5.83, 7.13], [4.33, 7.49, 5.93], [9.12, 3.93, 0.13], [6.57, 5.71, 5.37], [7.83, 6.39, 0.96], [3.78, 8.71, 3.73], [9.5, 4.66, 2.48], [3.51, 4.62, 0.21], [3.68, 7.63, 0.21], [10.79, 2.58, 2.95], [1.75, 8.79, 1.64], [5.48, 3.79, 7.42], [8.61, 7.28, 3.48], [5.46, 7.45, 2.14], [1.15, 4.38, 1.31], [10.05, 10.4, 1.77], [2.68, 2.86, 3.23], [1.54, 0.47, 2.52], [4.25, 1.22, 8.98], [6.35, 8.35, 10.28], [9.13, 4.02, 5.22], [6.72, 4.51, 9.67], [3.73, 5.89, 8.48], [7.56, 9.33, 1.85], [2.15, 9.6, 9.4], [10.19, 6.82, 5.69], [6.85, 2.64, 5.33], [8.35, 0.85, 6.58], [1.49, 6.7, 10.01], [10.33, 2.47, 6.87], [0.37, 2.44, 0.07], [4.15, 10.42, 0.25], [8.43, 0.17, 3.78], [2.63, 9.38, 6.25], [9.47, 10.79, 9.07], [6.34, 7.3, 7.78], [2.9, 1.91, 0.29], [8.26, 8.78, 5.61], [6.18, 10.55, 5.19]], "Si": [[6.57, 2.06, 1.57], [6.9, 8.48, 8.78], [3.09, 8.26, 5.14], [6.7, 3.44, 8.45], [1.4, 1.84, 3.32], [4.23, 1.13, 10.57], [8.49, 10.62, 2.21]]}}, "density": {"method": "The volume that VASP's r²SCAN+rVV10 gave after the learned potential's quench.", "known_error": "It was 4% from the measured density (root mean square) in 45 oxide glasses and dense films.", "g_per_cm3": 3.56}, "thermal_conductivity": {"method": "Calculated by the harmonic theory of Allen and Feldman, in r²SCAN+rVV10 without spin, by our plane-wave PAW DFT code. That relaxed the cell's atoms again at its volume, to 0.003 eV/Å, and found its force constants by perturbation theory, at 500 eV and Γ. They were interpolated to 4×4×4 wavevectors, with the long-ranged forces of the Born charges. A mode's diffusivity sums its couplings to the others by the heat flux, and we gave that sum's delta function a Gaussian's standard deviation of 1.4 meV, which is four spacings of the lower half of the modes. The modes have Bose–Einstein statistics, and the structure is frozen at every temperature. Anharmonicity, the long free paths of sound waves, any electrons' heat and a film's interfaces are left out.", "known_error": "It usually reads low, and it failed its check on films. For about 55 bulk oxide glasses at room temperature, it gave a median 0.8 of the measured value, and 0.65 to 1.1 for eight in ten. About a quarter of those were measured as diffusivities, which we multiplied by our own heat capacities. For 19 oxide and nitride films the median was 0.8 too, but that range was 0.5 to 1.6, and it predicted the changes between one laboratory's films no better than assuming none. In–Zn and In–Ga–Zn oxides read 0.45 to 0.75, and no oxide of Hf or Zr could be checked. Other temperatures are nearly unchecked, and the cold values can be much lower still, as Si₃N₄'s was at 100 K.", "at_300_k_w_per_m_k": 1.0, "along_x_y_and_z_at_300_k_w_per_m_k": [0.977, 0.978, 1.05], "by_temperature_w_per_m_k": {"100 K": 0.439, "150 K": 0.651, "200 K": 0.807, "250 K": 0.919, "300 K": 1.0, "400 K": 1.11, "500 K": 1.17, "600 K": 1.21}}, "dielectric_response": {"method": "Perturbation theory in r²SCAN+rVV10 by our DFT code, on a shifted 2×2×2 mesh, with the ions' part from the harmonic modes at Γ. One soft mode can dominate that part in a cell.", "known_error": "These weren't themselves checked against measurements. In 356 oxide cells both constants were a median 2% above those of a method in VASP, whose static constant erred by about 25% against measured oxides. That one was 1.6 to 1.8 times too high for five of nine films with much La or Zr, and only 0.4 to 0.6 of the four highest measured constants, those of Nb₂O₅, SrTa₂O₆, LaLuO₃ and a bismuth borate.", "electronic_dielectric_constant": 2.88, "static_dielectric_constant": 9.1, "mean_born_charges_e": {"Al": 2.7, "La": 3.91, "O": -1.88, "Si": 3.24}}, "run_times": ["r²SCAN+rVV10 relaxation, perturbation theory with a field and Allen–Feldman sums in our DFT code (101 atoms): 401 s on 16 vCPUs (AMD EPYC)."]}